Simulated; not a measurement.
{"formula": "Mg3Cu8Sn", "space_group": "R3m", "property": "Bader charges", "method": {"name": "r²SCAN, with Bader's analysis of the density", "program": "our DFT code", "known_error": "In our tests on over 100 crystals, our DFT code's and VASP's mean charges of an element differed by 0.01 e in the median, and by about 0.3 e at most, in perchlorates, where our DFT code's match a calculation with all the electrons."}, "notes": ["Sites are numbered by element in the order of the structure's list, and are given only where an element's atoms differ by 0.05 e or more.", "A Bader charge is not an oxidation state: in a salt it's usually smaller, and in an alloy it also counts how the atoms share the space.", "Our own script averages the atoms' charges, and gives any maximum of the density on a bond between two like atoms of a non-metal or metalloid to those atoms.", "Electrons between the atoms, as in an electride, count as an atom's unless the density has a maximum there.", "The values leave out spin–orbit coupling."], "structure": {"cell": {"a": 4.922, "c": 24.273}, "sites": [["Mg", "3a", 0, 0, 0], ["Mg", "3a", 0, 0, 0.1239], ["Mg", "3a", 0, 0, 0.4978], ["Cu", "3a", 0, 0, 0.3114], ["Cu", "3a", 0, 0, 0.8111], ["Cu", "9b", 0.1662, 0.8338, 0.3954], ["Cu", "9b", 0.1668, 0.8332, 0.8934], ["Sn", "3a", 0, 0, 0.6235]], "relaxed_in": "r²SCAN", "starting_structure": "a calculated one from the Alexandria database"}, "values": {"mean_charges_e": {"Mg": 1.58, "Cu": -0.57, "Sn": -0.18}, "charges_of_unlike_sites_e": {"Cu1": -0.37, "Cu2": -0.72, "Cu3": -0.65, "Cu4": -0.5}, "mean_basin_volumes_Å3": {"Mg": 6.1, "Cu": 16.1, "Sn": 22.6}}, "ground_state": {"method": "r²SCAN", "program": "our DFT code", "energy_above_hull_meV_per_atom": 10, "magnetic_order": "none"}, "run_times": {"this_property": ["Our DFT code, r²SCAN single point with Bader charges (12 atoms, 500 k-points): 58 s on 4 vCPUs (AMD EPYC)."]}}